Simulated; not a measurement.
{"material": "amorphous SiO₂/largely crystalline HfO₂ with an oxide layer of 50% U and 50% Zr", "family": "dipole layers between amorphous silica and largely crystalline hafnia", "design": {"dopant": "U", "codopant": "Zr", "share": 50}, "added_cations_1e14_per_cm2": {"U": 3.63, "Zr": 3.63}, "method": "Learned potentials made this structure. NEP89 quenched the two films, and PET-MAD relaxed them, and then, with every mass set to 25 u, melted the middle of the stack at 5000 K, held it at 3200 K for 4.5 ps, cooled it to 1400 K in 9 ps and then to 100 K, and relaxed it. r²SCAN at 500 eV (PAW, Γ point, dipole correction) then relaxed it for up to 12 steps, towards 0.12 eV/Å. Atoms tagged 0 stayed where the potentials put them, and those tagged 2 moved as one body. The undoped stacks' and crystalline oxides' values were calculated beforehand in the DFT code, with the same PAW files. A threshold shift is the vacuum step of a blank, which is the same stack with a layer of HfO₂, less this stack's.", "check_against_measurements": "This method missed its check: for six elements, differences between mean shifts were 0.32 V off, where 0.25 was allowed and predicting no change gives 0.44. That supports a large change's direction, and not its size. The other quantities are unchecked. No measured shift was compared for U. No measured shift was compared for Zr.", "limits": "There is no silicon channel, gate metal or fixed charge, and the layer was put at the interface by hand. The potentials have no explicit long-range electrostatics. PET-MAD's energies favour large dipoles more than r²SCAN's do, so it probably exaggerates differences between layers. The slab's free faces can set its gap. The melt's height is fixed by an assumed volume for each oxide, which the added thickness mostly repeats.", "note": "This is one small glass. Its step scatters from glass to glass by 0.6 to 1.2 V, depending on the layer, so only the mean of many is a prediction. A state's shares are as the DFT code divides it among the atoms, and another division would give other shares.", "zero_of_the_shifts": "The blank only adds HfO₂ to HfO₂, which should shift nothing, yet its vacuum step lies 0.26 ± 0.05 V from that of the stack with no layer, for an unknown cause. So the zero of these shifts is unsure by about that much, and those from the blank were mostly more negative than the measured ones. This layer's mean shift is negative from the blank and positive from the stack with no layer, so the calculation doesn't show which way it moves a threshold.", "threshold_shift_of_all_cells_V": {"mean": -0.184, "standard_error": 0.067, "cells": 123, "mean_from_the_stack_with_no_layer": 0.084}, "r2SCAN": {"vacuum_step_hafnia_less_silica_eV": -1.188, "slab_gap_eV": 1.61, "highest_filled_state_shares": {"Si": 0.01, "O": 0.73, "Hf": 0.0, "U": 0.25, "Zr": 0.01}, "lowest_empty_state_shares": {"Si": 0.0, "O": 0.09, "Hf": 0.0, "U": 0.91, "Zr": 0.0}, "threshold_shift_V": -0.607, "largest_force_left_eV_per_angstrom": 0.103, "dopants": {"U": {"effective_coordination_number": 4.23, "oxygen_bond_angstrom": 1.979, "share_of_its_oxygens_on_Si": 0.25, "share_of_its_oxygens_on_Hf": 0.31}, "Zr": {"effective_coordination_number": 5.09, "oxygen_bond_angstrom": 2.048, "share_of_its_oxygens_on_Si": 0.18, "share_of_its_oxygens_on_Hf": 0.77}}, "Si_O_Si_bridges": 43, "oxygens_on_one_Si": 9, "O_O_bonds": 0}, "structure_from_the_learned_potentials": {"cell_angstrom": [10.5, 10.5, 30.0], "elements": "Si O O Si O O Si O O O O O O O O O O O Si Si O Si O O O O Si Si O O Si O O Si Si O Si O Si Si O O O O Si Si O O O O O O O Si Si O O O Si Si Si O O Si O O O Si O O O Si O O O O Hf O O O O Hf O O O O Hf O O O O O O Hf O Hf O O Hf O O O O Hf Hf Hf Hf Hf O Hf Hf Hf Hf O Hf Hf Hf O Hf O O O O Hf O Hf O O O O O O O O O O Hf O O Hf O Hf O O O O U O O Zr Zr O O O Zr O O O O U O O O O O O O Zr U U O O", "tags": "0010011010001101100100001001101110110010011110000110110111001001011101011112112111121122221212222122122211212111212211221112211122121222112221121111111111111111111111111111", "positions_angstrom": [[9.808, 4.388, 6.097], [6.827, 3.411, 7.891], [0.796, 4.138, 12.1], [0.954, 9.727, 6.544], [6.502, 7.398, 5.548], [4.843, 6.99, 10.048], [2.97, 4.48, 9.246], [2.878, 5.903, 8.453], [8.702, 4.832, 11.874], [0.759, 0.532, 5.559], [5.803, 4.938, 6.1], [9.678, 7.114, 7.552], [2.682, 1.898, 16.098], [4.588, 9.652, 10.687], [9.866, 4.404, 7.712], [3.014, 8.425, 9.092], [8.636, 8.956, 12.452], [4.779, 7.23, 7.385], [6.358, 0.833, 6.532], [7.686, 8.662, 11.224], [8.28, 4.0, 5.703], [10.03, 7.358, 5.989], [0.396, 3.266, 5.604], [7.738, 0.859, 7.431], [6.567, 4.028, 10.364], [0.888, 8.255, 5.863], [6.811, 3.658, 6.294], [10.231, 5.328, 11.647], [1.794, 9.768, 10.959], [4.859, 0.7, 7.248], [0.064, 4.142, 9.12], [1.817, 7.84, 15.14], [6.49, 3.901, 12.941], [3.263, 0.778, 7.683], [5.826, 3.206, 9.183], [3.068, 4.754, 10.836], [3.914, 7.117, 8.728], [10.159, 9.804, 7.566], [5.758, 0.527, 10.921], [6.037, 6.415, 6.744], [4.265, 3.652, 8.71], [0.69, 9.341, 13.196], [5.723, 1.653, 9.748], [1.61, 3.705, 8.904], [4.856, 7.979, 11.341], [0.844, 1.93, 6.409], [7.196, 6.24, 7.902], [6.655, 10.052, 5.551], [10.175, 5.834, 5.422], [3.173, 3.122, 12.819], [10.444, 5.484, 10.022], [2.39, 1.992, 6.972], [8.27, 7.803, 9.915], [1.201, 0.045, 12.27], [7.415, 8.677, 5.946], [0.213, 6.666, 12.375], [9.855, 2.99, 9.962], [3.144, 0.704, 9.285], [9.21, 0.554, 8.078], [8.287, 7.394, 8.32], [9.445, 1.694, 10.806], [6.299, 2.237, 5.688], [8.869, 8.301, 5.301], [3.044, 9.752, 9.989], [10.222, 1.77, 7.609], [0.124, 1.137, 11.768], [7.03, 10.082, 10.702], [7.488, 3.753, 11.706], [7.6, 8.695, 7.588], [9.165, 0.546, 9.683], [2.43, 9.941, 7.212], [2.38, 4.447, 12.281], [2.747, 0.3, 21.019], [6.108, 4.785, 17.26], [4.902, 3.35, 15.065], [6.29, 9.028, 24.688], [6.501, 4.295, 19.173], [2.886, 7.914, 20.458], [2.792, 9.031, 24.69], [9.783, 5.45, 21.044], [8.045, 0.28, 18.986], [1.078, 1.511, 20.58], [8.199, 5.452, 19.084], [4.536, 6.626, 22.685], [2.762, 2.797, 20.923], [5.168, 6.326, 15.333], [4.535, 2.628, 24.261], [9.788, 6.59, 24.646], [1.038, 9.35, 22.876], [2.788, 3.776, 24.699], [9.744, 0.206, 21.034], [6.286, 1.335, 24.632], [7.853, 10.181, 16.198], [2.789, 10.465, 23.156], [1.031, 1.38, 22.676], [6.29, 10.466, 23.159], [4.534, 1.375, 22.676], [6.269, 8.017, 20.943], [9.79, 10.47, 23.162], [9.79, 9.033, 24.694], [4.771, 0.552, 15.218], [4.539, 9.348, 22.87], [8.039, 1.379, 22.68], [4.54, 7.882, 24.266], [2.715, 4.103, 19.451], [7.99, 1.621, 20.54], [1.036, 2.628, 24.266], [4.528, 6.852, 20.55], [6.283, 3.777, 24.689], [1.168, 6.92, 20.499], [8.09, 6.833, 20.602], [1.768, 8.386, 17.011], [8.041, 7.882, 24.267], [6.376, 5.459, 20.926], [6.287, 5.216, 23.165], [2.787, 5.217, 23.172], [6.387, 9.348, 19.446], [9.38, 7.76, 15.064], [1.039, 7.884, 24.271], [9.786, 1.337, 24.637], [9.973, 2.089, 16.736], [0.297, 9.895, 16.392], [2.867, 6.761, 17.389], [9.788, 5.22, 23.173], [8.042, 6.628, 22.684], [1.125, 1.059, 17.107], [9.874, 7.988, 20.891], [6.337, 0.224, 21.037], [8.039, 4.102, 22.879], [8.042, 9.351, 22.874], [1.085, 2.855, 18.881], [2.789, 6.589, 24.642], [0.64, 8.038, 18.692], [2.784, 1.335, 24.627], [1.038, 4.103, 22.884], [6.292, 6.586, 24.637], [4.227, 1.053, 17.232], [6.167, 2.687, 20.411], [4.534, 4.099, 22.874], [8.037, 2.63, 24.266], [9.786, 3.779, 24.698], [4.41, 1.422, 20.508], [2.797, 5.46, 21.052], [1.034, 6.631, 22.688], [5.297, 1.07, 12.341], [3.867, 2.479, 18.678], [9.322, 9.446, 14.53], [8.074, 8.236, 19.069], [2.461, 0.643, 13.102], [1.859, 7.439, 13.267], [9.867, 4.187, 19.432], [1.07, 5.356, 19.152], [6.132, 1.731, 17.266], [8.165, 2.957, 18.806], [4.76, 6.421, 17.243], [2.619, 5.59, 13.348], [7.709, 2.926, 15.417], [3.614, 7.929, 12.303], [5.272, 7.793, 18.636], [3.967, 1.765, 13.983], [7.881, 5.692, 14.908], [2.804, 10.064, 17.286], [9.779, 2.724, 20.799], [4.481, 5.235, 19.129], [4.836, 0.096, 18.969], [9.301, 0.706, 14.215], [8.126, 2.22, 11.607], [9.762, 9.374, 19.416], [8.033, 1.562, 16.816], [6.437, 4.642, 14.977], [6.355, 7.907, 11.864], [0.704, 0.331, 18.953]]}, "structure_after_r2SCAN": {"cell_angstrom": [10.5, 10.5, 30.0], "elements": "Si O O Si O O Si O O O O O O O O O O O Si Si O Si O O O O Si Si O O Si O O Si Si O Si O Si Si O O O O Si Si O O O O O O O Si Si O O O Si Si Si O O Si O O O Si O O O Si O O O O Hf O O O O Hf O O O O Hf O O O O O O Hf O Hf O O Hf O O O O Hf Hf Hf Hf Hf O Hf Hf Hf Hf O Hf Hf Hf O Hf O O O O Hf O Hf O O O O O O O O O O Hf O O Hf O Hf O O O O U O O Zr Zr O O O Zr O O O O U O O O O O O O Zr U U O O", "tags": "0010011010001101100100001001101110110010011110000110110111001001011101011112112111121122221212222122122211212111212211221112211122121222112221121111111111111111111111111111", "positions_angstrom": [[9.808, 4.388, 6.097], [6.827, 3.411, 7.891], [0.798, 4.074, 12.102], [0.954, 9.727, 6.544], [6.502, 7.398, 5.548], [4.854, 6.963, 10.031], [2.964, 4.471, 9.233], [2.878, 5.903, 8.453], [8.716, 4.812, 11.802], [0.759, 0.532, 5.559], [5.803, 4.938, 6.1], [9.678, 7.114, 7.552], [2.821, 1.594, 16.107], [4.608, 9.631, 10.662], [9.866, 4.404, 7.712], [3.013, 8.422, 9.101], [8.627, 8.815, 12.498], [4.779, 7.23, 7.385], [6.358, 0.833, 6.532], [7.686, 8.609, 11.246], [8.28, 4.0, 5.703], [10.03, 7.358, 5.989], [0.396, 3.266, 5.604], [7.738, 0.859, 7.431], [6.546, 4.027, 10.353], [0.888, 8.255, 5.863], [6.811, 3.658, 6.294], [10.26, 5.27, 11.619], [1.803, 9.795, 10.962], [4.859, 0.7, 7.248], [0.085, 4.104, 9.101], [1.931, 7.698, 15.1], [6.552, 3.868, 12.931], [3.263, 0.778, 7.683], [5.819, 3.194, 9.174], [3.059, 4.679, 10.831], [3.914, 7.117, 8.728], [10.159, 9.804, 7.566], [5.774, 0.502, 10.91], [6.037, 6.415, 6.744], [4.265, 3.652, 8.71], [0.685, 9.229, 13.19], [5.744, 1.631, 9.737], [1.625, 3.682, 8.853], [4.858, 7.956, 11.316], [0.844, 1.93, 6.409], [7.196, 6.24, 7.902], [6.655, 10.052, 5.551], [10.175, 5.834, 5.422], [3.153, 3.022, 12.845], [10.491, 5.443, 10.003], [2.39, 1.992, 6.972], [8.269, 7.786, 9.918], [1.154, -0.027, 12.295], [7.415, 8.677, 5.946], [0.23, 6.61, 12.338], [9.923, 2.938, 9.972], [3.153, 0.7, 9.286], [9.21, 0.554, 8.078], [8.287, 7.394, 8.32], [9.447, 1.661, 10.808], [6.299, 2.237, 5.688], [8.869, 8.301, 5.301], [3.052, 9.751, 9.994], [10.222, 1.77, 7.609], [0.043, 1.05, 11.838], [7.058, 10.058, 10.762], [7.502, 3.744, 11.657], [7.6, 8.695, 7.588], [9.164, 0.521, 9.681], [2.43, 9.941, 7.212], [2.392, 4.348, 12.282], [2.96, -0.202, 20.949], [6.27, 4.381, 17.219], [4.984, 3.05, 15.047], [6.484, 8.526, 24.631], [6.661, 3.806, 19.128], [3.046, 7.41, 20.402], [2.986, 8.528, 24.633], [9.975, 4.945, 20.966], [8.244, -0.203, 18.948], [1.288, 0.998, 20.544], [8.365, 4.953, 19.031], [4.73, 6.123, 22.629], [2.965, 2.297, 20.866], [5.487, 6.044, 15.351], [4.729, 2.125, 24.205], [9.982, 6.087, 24.59], [1.232, 8.847, 22.82], [2.982, 3.273, 24.643], [9.936, -0.285, 20.989], [6.48, 0.832, 24.576], [7.906, 9.664, 16.269], [2.983, 9.962, 23.1], [1.225, 0.877, 22.62], [6.484, 9.963, 23.103], [4.728, 0.872, 22.619], [6.455, 7.53, 20.886], [9.984, 9.967, 23.106], [9.984, 8.53, 24.638], [4.816, 0.269, 15.084], [4.733, 8.845, 22.814], [8.233, 0.876, 22.624], [4.734, 7.379, 24.21], [2.914, 3.615, 19.41], [8.179, 1.131, 20.484], [1.23, 2.125, 24.21], [4.7, 6.378, 20.52], [6.477, 3.274, 24.633], [1.329, 6.409, 20.438], [8.272, 6.344, 20.546], [1.902, 8.066, 17.001], [8.235, 7.379, 24.21], [6.543, 4.964, 20.862], [6.481, 4.713, 23.109], [2.981, 4.714, 23.115], [6.585, 8.87, 19.382], [9.618, 7.397, 14.98], [1.233, 7.381, 24.215], [9.98, 0.834, 24.58], [10.131, 1.801, 16.783], [0.336, 9.577, 16.453], [3.011, 6.436, 17.258], [9.982, 4.717, 23.116], [8.236, 6.125, 22.628], [1.272, 0.748, 17.158], [10.048, 7.49, 20.844], [6.514, -0.27, 20.974], [8.233, 3.599, 22.823], [8.236, 8.848, 22.818], [1.333, 2.311, 18.798], [2.983, 6.086, 24.586], [0.8, 7.543, 18.646], [2.978, 0.832, 24.571], [1.232, 3.6, 22.828], [6.486, 6.083, 24.58], [4.42, 0.659, 17.157], [6.346, 2.203, 20.38], [4.728, 3.596, 22.818], [8.231, 2.127, 24.21], [9.98, 3.276, 24.642], [4.622, 0.925, 20.451], [2.982, 4.962, 21.0], [1.228, 6.128, 22.632], [5.262, 1.03, 12.319], [4.125, 2.05, 18.623], [9.378, 9.106, 14.59], [8.255, 7.738, 19.018], [2.369, 0.58, 13.184], [1.882, 7.342, 13.232], [10.034, 3.688, 19.333], [1.258, 4.835, 19.082], [6.339, 1.306, 17.106], [8.299, 2.464, 18.76], [4.888, 6.023, 17.221], [2.651, 5.511, 13.324], [7.9, 2.608, 15.466], [3.594, 7.911, 12.248], [5.43, 7.35, 18.599], [3.959, 1.613, 14.003], [8.178, 5.272, 14.931], [2.945, 9.737, 17.238], [9.982, 2.23, 20.693], [4.626, 4.795, 19.058], [5.076, -0.342, 18.85], [9.227, 0.427, 14.478], [8.114, 2.208, 11.561], [9.939, 8.889, 19.372], [8.236, 1.099, 16.703], [6.663, 4.319, 15.012], [6.341, 7.874, 11.865], [0.909, -0.179, 18.936]]}, "run_times": ["melt and quench of 2 cells with the learned potential PET-MAD, 64 runs (172 atoms): 4,223 to 6,069 s each on 4 vCPUs (AMD EPYC).", "r²SCAN relaxation, 127 runs (172 atoms): 439 to 5,403 s each on 16 vCPUs (AMD EPYC, Intel Xeon).", "HSE06 single point, 4 runs (172 atoms): 706 to 1,193 s each on 16 vCPUs (AMD EPYC, Intel Xeon)."]}